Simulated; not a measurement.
{"formula": "ScAlO3", "space_group": "Pnma", "property": "point defect", "of": {"defect": "interstitial H"}, "method": {"name": "HSE06 supercell at one k-point, with the atoms held where r²SCAN left them after a search in PBEsol, and corrected for its size", "program": "VASP 6.6.1, with our DFT code for the band gap and the permittivities, and pydefect 0.10.1 for the correction", "known_error": "Hydrogen's levels were 0.09 eV from measured ones on average in eight semiconductors, though in wide gaps it came out deep where a shallow state is also seen."}, "notes": ["Charges from +1 to −1 were calculated, in a supercell of 80 atoms whose images lie 9.9 Å apart. There, at one mean-value k-point, away from Γ, VASP relaxed twelve defect structures with PBEsol, and then, with r²SCAN, the best at each charge that the defect held. A relaxation stops, often at its first step in the second functional, once it is predicted to gain under 4 meV more in the first or 8 meV in the second, and that gain is counted. One that runs out of steps may have up to 50 meV left. The size correction (after Kumagai and Oba) uses a static permittivity of 16 to 20 by axis.", "Only its likeliest places were calculated, so a lower one may have been missed. Only the nearest neighbours are listed, so longer bonds may be left out.", "The remaining notes are on the crystal's structure and ground state.", "The gap in r²SCAN is typically 20 to 30% too narrow, by our tests."], "caution": "Some of these results are doubtful; see the notes after them.", "values": {"host_band_gap_eV": 6.57, "stable_charges": [1, -1], "transition_levels": [{"charges": "+1/-1", "above_valence_band_eV": 4.84, "below_conduction_band_eV": 1.73}]}, "structure": {"cell": {"a": 5.223, "b": 7.211, "c": 4.929}, "sites": [["Sc", "4c", 0.0695, 0.25, 0.4784], ["Al", "4a", 0, 0, 0], ["O", "4c", 0.4555, 0.25, 0.6208], ["O", "8d", 0.1947, 0.5617, 0.6915]], "relaxed_in": "r²SCAN", "starting_structure": "a measured one from the Crystallography Open Database"}, "ground_state": {"method": "r²SCAN", "program": "our DFT code", "energy_above_hull_meV_per_atom": 15, "magnetic_order": "none"}, "notes_on_the_results": {"notes": ["VASP then ran HSE06 on three of the defect's structures and on the perfect cell, with the atoms held. Those are the states that were stable in r²SCAN or might become so, and the hybrid hasn't tested any other charge. The valence-band top is the perfect cell's highest level, moved by r²SCAN's step from its k-point to the true top, and the gap of 6.6 eV is HSE06's by our DFT code.", "As the Fermi level rises through the gap, the defect's charge goes from +1 to −1. (+1/−1) lies 4.84 eV above the valence-band top and 1.73 eV below the conduction-band bottom. It takes more than one electron at once (negative U), and there the charge 0 lies 1.06 eV higher.", "Counting from the valence-band top, the study from r²SCAN's energies, in the same gap, has (+1/−1) at 4.72 eV.", "At a charge of +1, it has 1 O at 0.99 Å. At a charge of −1, it has 2 Sc at 1.70 to 1.82 Å and 2 O at 1.88 to 1.95 Å.", "HSE06 often makes so wide a gap too narrow, by a few tenths of an eV or, in the widest, by over 2 eV, so levels may lie further from one edge or both than is given, and one just inside the true gap may be missed."]}, "run_times": {"this_property": ["Our DFT code, r²SCAN single point (20 atoms, 72 k-points): 7 s on 4 vCPUs (AMD EPYC).", "Our DFT code, HSE06 single point with band energies (20 atoms, 36 k-points, bands at 4 k-points): 47 s on 16 vCPUs (AMD EPYC).", "Our DFT code, r²SCAN single point with band energies (20 atoms, 96 k-points, bands at 4 k-points): 13 s on 4 vCPUs (AMD EPYC).", "Our DFT code, r²SCAN DFPT Γ-point phonons, permittivity and Born charges with their ground state (20 atoms, 72 k-points, further k-points of its own for the field's response): 28 s on 16 vCPUs (AMD EPYC).", "pydefect, finite-size charge corrections, 14 runs: 2 to 3 s each on 4 vCPUs (AMD EPYC), summing to 31 s.", "Its runs, timed or not, include those on the perfect crystal, and the semilocal search for the defect's structures."]}}